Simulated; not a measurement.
{"formula": "Ba2MgS3", "space_group": "Pnma", "property": "spin–orbit splittings at the band edges", "method": {"name": "r²SCAN with spin–orbit coupling", "program": "dft", "known_error": "In our tests on 11 semiconductors with no atom heavier than tellurium, r²SCAN's split-off energies were typically 5% under the measured ones (in Carrier and Wei, arXiv:cond-mat/0403409), while its gaps are usually too narrow, and its spin splittings have had only one test against measurement (Sakano et al., arXiv:1205.3005)."}, "notes": ["The bands, and so the gap, were made self-consistent with spin–orbit coupling, with no atom moved.", "The crystal has an inversion, which with time reversal keeps every level twofold, so no band's spins are split.", "The remaining notes are on the crystal's structure and ground state.", "The gap in r²SCAN+rVV10 is typically 20 to 30% too narrow, by our tests."], "caution": "Some of these results are doubtful; see the notes after them.", "values": {"r²SCAN_gap_without_the_coupling_eV": 2.63, "r²SCAN_gap_with_the_coupling_eV": 2.6, "valence_top_at": "Γ", "conduction_bottom_at": "Γ", "valence_spin_splitting_meV": 0, "valence_spin_splitting_coefficient_α_eV_Å": 0, "conduction_spin_splitting_meV": 0, "conduction_spin_splitting_coefficient_α_eV_Å": 0}, "structure": {"cell": {"a": 12.123, "b": 4.272, "c": 12.76}, "sites": [["Ba", "4c", 0.0104, 0.25, 0.1707], ["Ba", "4c", 0.1695, 0.25, 0.5146], ["Mg", "4c", 0.2532, 0.25, 0.7972], ["S", "4c", 0.1353, 0.25, 0.9476], ["S", "4c", 0.2771, 0.25, 0.2026], ["S", "4c", 0.4429, 0.25, 0.8576]], "relaxed_in": "r²SCAN+rVV10", "starting_structure": "a guess, made by putting other elements into another crystal's structure, and relaxing or resizing it with learned potentials"}, "ground_state": {"method": "r²SCAN+rVV10", "program": "dft", "energy_above_hull_meV_per_atom": 13, "magnetic_order": "none"}, "notes_on_the_results": {"notes": ["Without the coupling, the valence edge at Γ has three levels within 189 meV. With it, the second pair of levels there lies 75 meV lower than the first, and the third 234 meV lower. The closest fit to one threefold level has a split-off energy of 114 meV. That doesn't count as a value, since without the coupling another level lies only 17 meV beyond them, and may be among those pairs.", "Without the coupling, the conduction edge isn't a threefold level that lies clear of the other bands, so it gets no split-off energy.", "The remaining notes are on the crystal's structure and ground state.", "Another structure of this formula, one from OQMD in space group Pnma too but with its atoms arranged differently, lies 13 meV per atom below the crystal."]}, "run_times": {"this_property": ["r²SCAN single point (24 atoms, 20 k-points): 20 s on 4 vCPUs (AMD EPYC).", "r²SCAN single point (24 atoms, 81 k-points): 14 s on 16 vCPUs (AMD EPYC).", "r²SCAN single point with band energies (24 atoms, 20 k-points, bands at 54 k-points): 20 s on 16 vCPUs (AMD EPYC).", "r²SCAN single point with band energies (24 atoms, 20 k-points, bands at 4 k-points): 22 s on 4 vCPUs (AMD EPYC).", "r²SCAN+SOC single point with band energies (24 atoms, 20 k-points, with a search for the band edges over many further k-points): 32 s on 16 vCPUs (AMD EPYC).", "Together these used 20 vCPU-minutes."]}}